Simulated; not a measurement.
{"formula": "La4Mn3RuSi4", "space_group": "P-4m2", "property": "Bader charges", "method": {"name": "r²SCAN, with Bader's analysis of the density", "program": "our DFT code", "known_error": "In our tests on over 100 crystals, our DFT code's and VASP's mean charges of an element differed by 0.01 e in the median, and by about 0.3 e at most, in perchlorates, where our DFT code's match a calculation with all the electrons."}, "notes": ["Sites are numbered by element in the order of the structure's list, and are given only where an element's atoms differ by 0.05 e or more.", "A Bader charge is not an oxidation state: in a salt it's usually smaller, and in an alloy it also counts how the atoms share the space.", "Our own script averages the atoms' charges, and gives any maximum of the density on a bond between two like atoms of a non-metal or metalloid to those atoms.", "Electrons between the atoms, as in an electride, count as an atom's unless the density has a maximum there.", "The remaining notes are on the crystal's structure and ground state.", "r²SCAN can give a metal moments that are too large, or that the real one lacks, and can choose the wrong order."], "caution": "The crystal's structure or ground state is in some doubt; see the notes after the results.", "structure": {"cell": {"a": 4.164, "c": 15.06}, "sites": [["La", "2g", 0, 0.5, 0.1661], ["La", "2g", 0, 0.5, 0.6594], ["Mn", "1a", 0, 0, 0], ["Mn", "1b", 0.5, 0.5, 0], ["Mn", "1c", 0.5, 0.5, 0.5], ["Ru", "1d", 0, 0, 0.5], ["Si", "2g", 0, 0.5, 0.4117], ["Si", "2g", 0, 0.5, 0.9026]], "relaxed_in": "r²SCAN", "starting_structure": "a calculated one, made by putting other elements into a structure from the Materials Project or the Crystallography Open Database and relaxing it with the learned potential PET-OMat"}, "values": {"mean_charges_e": {"La": 1.17, "Mn": 0.34, "Ru": -0.98, "Si": -1.18}, "charges_of_unlike_sites_e": {"Si1": -0.86, "Si2": -1.5}, "mean_basin_volumes_Å3": {"La": 26.1, "Mn": 13.7, "Ru": 19.6, "Si": 24.0}}, "ground_state": {"method": "r²SCAN", "program": "our DFT code", "energy_above_hull_meV_per_atom": 25, "magnetic_order": "ferrimagnetic", "kind_of_order_is_decided_in_this_method": false}, "notes_on_the_results": {"notes": ["The remaining notes are on the crystal's structure and ground state.", "The magnetic order is undecided, since the lowest states are too close to rank with confidence."]}, "run_times": {"this_property": ["Our DFT code, r²SCAN single point with Bader charges (12 atoms, 324 k-points, spin-polarised): 61 s on 16 vCPUs (AMD EPYC)."]}}